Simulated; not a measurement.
{"formula": "La5Au2", "space_group": "C2/c", "property": "surface energy and work function", "of": {"face": "(1 0 0)", "termination": "La, with Au at 1.97 Å beneath it as cut"}, "method": {"name": "r²SCAN on a slab", "program": "dft", "known_error": "In our r²SCAN tests, work functions were 0.2 eV too low on average and up to 0.7 (37 faces of 16 crystals), and five elements' mean surface energies within 21% of measurement; compounds' are untested."}, "notes": ["The surface stress is rough: in our test on one face of a metal, it went from 0.8 to 1.9 N/m with the mesh and the thickness.", "The cut breaks 27.0 La–La (3.78 to 4.01 Å) and 7.7 La–Au (3.45 Å) bonds per nm², for the two new faces together.", "The slab is bare and stoichiometric. A learned potential (PET-OMat) chose its cut and starting positions, from which r²SCAN relaxed it. A reconstruction may have been missed, and no other thickness was tried.", "The values leave out spin–orbit coupling."], "structure": {"cell": {"a": 17.91, "b": 7.053, "c": 7.352, "beta": 95.74}, "sites": [["La", "4e", 0, 0.0633, 0.25], ["La", "8f", 0.0909, 0.3883, 0.9485], ["La", "8f", 0.2227, 0.0617, 0.3075], ["Au", "8f", 0.112, 0.1985, 0.5716]], "relaxed_in": "r²SCAN", "starting_structure": "a calculated one from the Alexandria database", "slab": {"atoms": 28, "thickness_A": 17.8, "surface_cell": {"a": 7.05, "b": 7.35, "gamma": 90.0}}}, "values": {"surface_energy_J_per_m2": 0.86, "work_function_eV": 2.5, "tensile_surface_stress_averaged_over_directions_N_per_m": 0.4, "outer_atoms_move_out_from_slab_middle_A": {"La": -0.18}}, "ground_state": {"method": "r²SCAN", "program": "dft", "energy_above_hull_meV_per_atom": 24, "magnetic_order": "none"}, "notes_on_the_results": {"notes": ["Another cut of this face gives 0.9 J/m²."]}, "run_times": {"this_property": ["The learned potential PET-OMat, first guess at the structure, which DFT may not use (14 atoms): 12 s on 4 vCPUs (AMD EPYC).", "The learned potential PET-OMat, screening and relaxations of candidate slabs, 3 runs (at most 112 atoms): from 60 s (1 face) to 6.7 min (15 faces) on 16 vCPUs (AMD EPYC), summing to 9.0 min.", "r²SCAN relaxation in a fixed cell, 2 runs (cell with vacuum): 65 s (28 atoms, 30 k-points, 5 steps) and 5.7 min (56 atoms, 15 k-points, 12 steps) on 16 vCPUs (AMD EPYC).", "r²SCAN single point, 4 runs: from 75 s (28 atoms, 64 k-points, cell with vacuum) to 6.2 min (28 atoms, 256 k-points) on 16 vCPUs, summing to 15 min.", "r²SCAN single point (14 atoms, 8×8×8 k-mesh): 4 s on one H100 GPU.", "r²SCAN relaxation in a fixed cell, 2 runs (28 atoms, cell with vacuum): 2.2 min (20 k-points, 5 steps) and 2.4 min (24 k-points, 6 steps) on 16 vCPUs (Intel Xeon).", "r²SCAN single point, 3 runs: from 86 s to 4.6 min (both of those: 28 atoms, 48 k-points, cell with vacuum) on 16 vCPUs (Intel Xeon), summing to 7.8 min.", "Together these used 12 vCPU-hours and 4 s of an H100.", "These runs were for 4 cuts of its faces together."]}}